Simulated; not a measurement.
{"formula": "Ba2Mg4AlGe3", "space_group": "P-4m2", "property": "electric field gradients and quadrupole couplings", "method": {"name": "r²SCAN", "program": "dft", "known_error": "In our tests on 74 crystals, 83 quadrupole couplings of various elements lay typically 10% from the measured ones, and within 25% four times in five, though small ones can be far off."}, "notes": ["The gradients are for atoms at rest. Vzz is the tensor's principal value of largest size. A coupling is the size of eQVzz/h, for the isotope's tabulated quadrupole moment Q (Stone, IAEA, INDC(NDS)-0833, 2021). A site's number counts its element's sites in the structure's order."], "caution": "Some of these results are doubtful; see the notes after them.", "structure": {"cell": {"a": 4.64, "c": 11.673}, "sites": [["Ba", "2g", 0, 0.5, 0.2465], ["Mg", "1a", 0, 0, 0], ["Mg", "1b", 0.5, 0.5, 0], ["Mg", "2g", 0, 0.5, 0.6367], ["Al", "1c", 0.5, 0.5, 0.5], ["Ge", "1d", 0, 0, 0.5], ["Ge", "2g", 0, 0.5, 0.8679]], "relaxed_in": "r²SCAN", "starting_structure": "a calculated one from the Alexandria database"}, "values": {"sites": {"Ba": {"Vzz_1e21_V_per_m2": 4.44, "asymmetry": 0.71, "isotope": "137Ba", "quadrupole_coupling_size_MHz": 25.4, "highest_NQR_line_MHz": 13.7}, "Mg1": {"Vzz_1e21_V_per_m2": 0.03}, "Mg2": {"Vzz_1e21_V_per_m2": -0.04}, "Mg3": {"Vzz_1e21_V_per_m2": -0.81, "asymmetry": 0.87, "isotope": "25Mg", "quadrupole_coupling_size_MHz": 3.88, "highest_NQR_line_MHz": 1.05}, "Al": {"Vzz_1e21_V_per_m2": -4.64, "asymmetry": 0.0, "Vzz_axis": "along c", "isotope": "27Al", "quadrupole_coupling_size_MHz": 16.5, "highest_NQR_line_MHz": 4.94}, "Ge1": {"Vzz_1e21_V_per_m2": -12.5, "asymmetry": 0.0, "isotope": "73Ge", "quadrupole_coupling_size_MHz": 59.3, "highest_NQR_line_MHz": 9.89}, "Ge2": {"Vzz_1e21_V_per_m2": 1.26, "asymmetry": 0.16, "isotope": "73Ge", "quadrupole_coupling_size_MHz": 5.96, "highest_NQR_line_MHz": 0.991}}}, "ground_state": {"method": "r²SCAN", "program": "dft", "energy_above_hull_meV_per_atom": 63, "magnetic_order": "none"}, "notes_on_the_results": {"notes": ["By Löwdin's projections, Al's p orbital along the axis of Vzz holds 1.14 electrons, and the two across it 0.69 each on average. These counts move charge from anions to cations, so they compare only between sites with like neighbours, and to about 0.03 electron. In our tests such counts followed large changes of a gradient, but not always those of about 10%.", "At Ba, Mg1, Mg2, Mg3, Ge1 and Ge2, a coarser mesh of k-points may change the gradient by up to a quarter, or by 0.04 × 10²¹ V/m² where it is small.", "At Mg1 the asymmetry comes out as 0.00, and 25Mg's coupling and highest NQR line as 0.124 and 0.037 MHz. Only Vzz is given as a value, and it shows only that the gradient is near zero, since in a metal so small a one may be mostly the k-mesh's noise.", "At Mg2 the asymmetry comes out as 0.00, and 25Mg's coupling and highest NQR line as 0.171 and 0.051 MHz. Only Vzz is given as a value, and it shows only that the gradient is near zero, since in a metal so small a one may be mostly the k-mesh's noise.", "Where the asymmetry is near 1, Vzz's sign and axis say little."]}, "run_times": {"this_property": ["r²SCAN single point with electric field gradients, 2 runs (10 atoms): 14 s (768 k-points) and 21 s (1,620 k-points) on 16 vCPUs (AMD EPYC).", "r²SCAN single point (10 atoms, 384 k-points): 38 s on 4 vCPUs (AMD EPYC).", "Together these used 12 vCPU-minutes."]}}